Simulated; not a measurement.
{"property": "adsorption energy", "adsorbate": "AlEt3", "adsorbate_name": "triethylaluminium", "adsorbate_formula": "C6H15Al", "surface": "bare MgO(100)", "series": ["Adsorption of compounds of Al on bare MgO(100), changing the ligands", "Adsorption of AlEt3 on bare oxides, changing the oxide"], "definition": "The energy of the slab with one adsorbate, less those of the relaxed clean slab and the free adsorbate, so that a negative one means binding. It has no zero-point, thermal or spin–orbit term.", "method": "Plane-wave PAW DFT, with a dipole correction and Gaussian smearing of 0.01 eV, extrapolated to none. r²SCAN+rVV10 relaxed the slabs at a cutoff of 570 eV with the Γ point. rev-vdW-DF2, RPBE-D3, HSE06-D3 and ωB97M-V are self-consistent single points on those structures, at 510 eV (570 for ωB97M-V). D3 is the dftd3 library's, with zero damping for RPBE and Becke–Johnson damping for HSE06. The free adsorbate is in a box, at Γ, relaxed from a conformer that the learned potential OrbMol chose. The DFT code's cutoffs are the middle of a smooth edge, and its single points have its search for lower electronic states. The slab's runs have no spin, and that with the adsorbate was tested for a magnetic state.", "slab": "The slab was cut from the bulk crystal, with 3 planes, of which the lowest is held. Its back is bare and relaxed. Its cell has 48 Mg and 48 O, and one adsorbate on one side, which is 0.71 per nm².", "search": "The learned potential PET-MAD with D3 and another learned potential proposed poses from 240 starts and 48 further moves. DFT took a few steps in 6 trials, and went on to relax 4. The search was for the whole molecule, and didn't look for its reactions, whose products may lie much lower. Starts were put in contact, so a barrier may lie between the gas and a structure here.", "known_errors": "Against 25 measured energies of small molecules on bare MgO, TiO₂ and ZnO, r²SCAN+rVV10 passed our check. It missed them by 0.12 eV on average (20% of their mean), always binding too strongly, and changes between like cases by 0.08 eV (23%). The other methods' errors in the energies were 9% in rev-vdW-DF2, 17% in RPBE-D3, 24% in HSE06-D3 and 19% in ωB97M-V. None of those adsorbates had Al, so this case counts as unchecked. In 76 adsorptions of molecules on silicon and, less often, its oxide and nitride, mostly weak ones, the mean differences from our values corrected to CCSD(T) were 8% (0.05 eV) for r²SCAN+rVV10, 10% for rev-vdW-DF2, 12% for ωB97M-V, 15% for RPBE-D3 and 17% for HSE06-D3. In 70 random cases, two searches that were at least as thorough as this one differed by over 0.05 eV in five (by up to 1.2 eV, or about 50%), and in a sixth only one of them found a minimum with the molecule whole. So a lower structure is missed in a few per cent or more. In 25 cases, 1.3 to 2 times the area moved the energy by 0.02 eV on average (1%), and 0.19 at most. In 27 cases on nine crystalline faces, a slab half as thick again moved it by 0.01 eV on average (1%) and 0.08 at most, but on rutile TiO₂(110) the thickness moved it by up to 0.3 eV (12%).", "notes": ["The energies count from a single molecule, but its vapour can be largely dimers or larger clusters, from which it would bind less strongly."], "adsorption_energy_eV": {"r²SCAN+rVV10": -2.1, "rev-vdW-DF2": -1.72, "RPBE-D3": -2.17, "HSE06-D3": -2.47, "ωB97M-V": -2.11}, "agreement": "The 5 functionals agree on the sign. They span 0.75 eV, or 36% of r²SCAN+rVV10's value.", "log10_of_the_desorption_rate_per_s": {"about": "Only an estimate, which takes the binding energy for the barrier. Its prefactor of 1e16 per second is assumed, and could be off by two or three powers of ten. Each 0.1 eV of error in the energy is about another, and r²SCAN+rVV10 mostly binds too strongly, so the true rate is probably higher, and may lie outside the range. A reaction may come first.", "150 °C": {"r²SCAN+rVV10": -9, "range_over_the_functionals": [-13, -4]}, "300 °C": {"r²SCAN+rVV10": -2, "range_over_the_functionals": [-6, 1]}}, "in_r²SCAN+rVV10": {"geometry": {"about": "A bond here is a distance within 0.4 Å of the sum of two covalent radii, or 0.3 Å with H.", "binding": "Its Al is bonded to 1 O of the surface.", "bonds_to_the_surface": {"adsorbate Al (which had bonds to 3 C) to surface O (which had bonds to 5 Mg)": {"ang": [1.87], "bond_index_ICOBI": [0.6]}}, "height_of_its_lowest_Al_over_the_outermost_Mg_and_O_ang": 2.12, "its_most_changed_bonds_free_and_adsorbed_ang": {"Al–C": [[1.963, 2.027], [1.963, 2.013], [1.963, 2.001]]}, "angles_free_and_adsorbed_deg": {"at its bonded Al": [[119.9, 120.0, 120.1], [109.1, 109.9, 110.4]]}, "largest_move_in_the_slab_but_for_H_ang": {"O": 0.26}, "shortest_distance_to_its_periodic_images_ang": 5.88}, "parts_of_the_energy_eV": {"straining_the_slab": 0.41, "straining_the_adsorbate": 0.68, "between_its_periodic_images_without_the_slab": 0.0, "joining_the_two_in_those_shapes": -3.19}, "rVV10's_term_within_the_whole_eV": -0.51, "bader_charges_e": {"net_on_the_adsorbate's_atoms": -0.08, "at_its_closest_bonds_before_and_after": {"adsorbate Al (which had bonds to 3 C)": [2.32, 2.41], "surface O (which had bonds to 5 Mg)": [-1.74, -1.78]}}, "dipole_of_the_free_adsorbate_debye": 0.01, "shift_of_the_vacuum_level_on_adsorption_eV": 0.56, "structure": {"about": "In Å, from the slab's nearest atom, with z along the outward normal.", "cell_ang": [[11.866, 0.0, 0.0], [0.0, 11.866, 0.0], [0.0, 0.0, 25.0]], "adsorbate": ["Al 0.22 0.12 1.85", "C 1.24 -1.57 3.97", "C 0.91 -1.67 2.47", "H 1.40 -2.54 4.44", "H 2.14 -0.98 4.15", "H 0.43 -1.08 4.53", "H 0.12 -2.42 2.33", "H 1.79 -2.11 1.99", "C 0.96 2.92 2.87", "C 1.52 1.58 2.36", "H 0.20 2.77 3.64", "H 1.73 3.56 3.31", "H 0.47 3.48 2.06", "H 2.43 1.79 1.79", "H 1.94 1.05 3.23", "C -2.44 -0.72 2.97", "C -1.56 0.50 2.69", "H -2.70 -1.27 2.06", "H -1.92 -1.44 3.62", "H -3.38 -0.47 3.46", "H -1.33 0.99 3.64", "H -2.17 1.26 2.16"], "nearest_atoms_of_the_slab": ["O 0.00 0.00 0.00", "Mg 1.55 1.55 -0.22", "Mg 1.54 -1.55 -0.23", "O -0.01 2.96 -0.29", "O 3.00 2.99 -0.29", "Mg -1.53 1.52 -0.26", "Mg -1.53 -1.54 -0.29", "O -2.96 -0.01 -0.30", "O -0.01 -2.98 -0.29", "O 2.98 -2.99 -0.27", "Mg 1.49 4.46 -0.30", "O 2.98 -0.01 -0.27", "O -2.97 -2.98 -0.27", "Mg 4.47 1.48 -0.31", "Mg -4.45 -1.49 -0.30", "O -2.97 2.97 -0.27", "Mg -1.48 4.45 -0.30", "Mg 1.49 -4.46 -0.30", "Mg -4.45 1.48 -0.30", "O 0.00 5.93 -0.27", "Mg 4.46 -1.49 -0.30", "Mg -1.48 -4.46 -0.30"]}}, "orbital_levels_from_the_vacuum_eV": {"about": "A thin slab's edges differ from a thick crystal's, and may be those of either face. An empty level within 1.2 eV of the vacuum is left out.", "r²SCAN+rVV10": {"clean_slab_over_the_whole_zone": {"highest_filled": -5.45, "lowest_empty": -1.36}, "free_adsorbate": {"highest_filled": -5.91}, "with_the_adsorbate_on_the_mesh": {"highest_filled": -5.66, "lowest_empty": -1.82, "shares_of_those_on_the_adsorbate": [0.91, 0.04]}}, "HSE06": {"clean_slab_over_the_whole_zone": {"highest_filled": -6.1, "lowest_empty": -1.22}, "free_adsorbate": {"highest_filled": -6.54}, "with_the_adsorbate_on_the_mesh": {"highest_filled": -6.23, "lowest_empty": -1.72, "shares_of_those_on_the_adsorbate": [0.92, 0.04]}}}, "runs_below": "They are those on the slab with its adsorbate, and any that ran out of memory. The references' had like inputs, and are left out with their warnings. The first steps were stopped after six on purpose, which the DFT code can call a failure.", "run_times": ["relaxations with a learned potential, and not DFT (118 atoms): 37 s on one shared H100.", "search for poses with the learned potential PET-MAD-S 1.6.0 and D3 (118 atoms): 1,008 s on 16 vCPUs (Intel Xeon).", "r²SCAN+rVV10 first steps from several poses in the DFT code, 2 runs (118 atoms): 243 to 441 s each on 8 vCPUs (AMD EPYC, Intel Xeon).", "r²SCAN+rVV10 relaxation, 4 runs (118 atoms): 28 to 266 s each on 8 vCPUs (AMD EPYC, Intel Xeon).", "r²SCAN+rVV10 single point, 2 runs (118 atoms): 275 to 311 s each on 8 vCPUs (AMD EPYC, Intel Xeon).", "rev-vdW-DF2 and RPBE single points (118 atoms): 37 s on 8 vCPUs (AMD EPYC).", "HSE06 single point (118 atoms): 422 s on 8 vCPUs (Intel Xeon).", "ωB97M-V single point (118 atoms): 969 s on 8 vCPUs (AMD EPYC)."]}